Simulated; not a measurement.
{"formula": "YV2Fe5Co5", "space_group": "Imm2", "property": "relaxed structure and formation energy", "method": {"name": "r²SCAN", "program": "dft", "known_error": "On magnetic metals in our tests, it missed measured formation enthalpies by 0.08 eV per atom and volumes by 2% on average. Its competing phases and elements may have used any of our builds. Put on one zero, their energies agreed within 0.13 meV per atom in nine of ten, but about one magnetic run in fifty ended in another state."}, "notes": ["A learned potential took the relaxation's first steps, and DFT finished it. No distortion of lower symmetry was looked for, except any that an order of spins or orbitals brings, so the crystal may be unstable against one.", "The hull is built from a list of measured and predicted phases of these elements, in the same method. Most of those were relaxed by a learned potential and then loosely by DFT, which in a few left the potential's cell as it was.", "In our tests the cohesive energies of 22 transition metals missed by 0.4 eV per atom on average, and a compound carries its elements' errors in proportion.", "The states at the Fermi level are averaged over about 0.1 eV.", "A label such as V1 counts that element's sites, in the structure's order.", "Our list of phases has no other structure of this formula, so none was compared.", "The relaxed crystal is itself among the listed phases, one from the Materials Project.", "r²SCAN puts the magnetic metals Cr, Fe and Co too low in energy beside many of their compounds, so one that has been made can seem unstable, most of all where that element is among its competing phases. In our tests, the formation energies of CoSb, Co₂P, Zr₂Co, HfCo₂, FeGe, FeSi and Cr₃Si lay about 0.1 to 0.2 eV per atom above measured ones, but those of Pt's alloys with Cr or Fe (CrPt₃, FePt, FePt₃ and Fe₃Pt) lay about as far below.", "r²SCAN can give a metal moments that are too large, or that the real one lacks, and can choose the wrong order."], "structure": {"cell": {"a": 4.695, "b": 8.495, "c": 8.431}, "sites": [["Y", "2a", 0, 0, 0], ["V", "2a", 0, 0, 0.3594], ["V", "2a", 0, 0, 0.6405], ["Fe", "2b", 0, 0.5, 0.2765], ["Fe", "8e", 0.2487, 0.2537, 0.746], ["Co", "2b", 0, 0.5, 0.7203], ["Co", "4d", 0, 0.2714, 0.4932], ["Co", "4d", 0, 0.363, 1.0003]], "relaxed_in": "r²SCAN", "before_relaxation": {"source": "a calculated one from the Materials Project", "space_group": "Imm2", "cell": {"a": 4.677, "b": 8.416, "c": 8.449}, "sites": [["Y", "2a", 0, 0, 0], ["V", "2a", 0, 0, 0.3563], ["V", "2a", 0, 0, 0.6399], ["Fe", "2b", 0, 0.5, 0.2731], ["Fe", "8e", 0.2496, 0.2515, 0.7483], ["Co", "2b", 0, 0.5, 0.7226], ["Co", "4d", 0, 0.2743, 0.4979], ["Co", "4d", 0, 0.3585, 0.9996]]}}, "values": {"formation_energy_eV_per_atom": -0.036, "energy_above_hull_meV_per_atom": 150, "cohesive_energy_eV_per_atom": 4.68, "band_gap_eV": 0.0, "states_at_fermi_level_per_eV_per_atom": 0.84, "unenhanced_sommerfeld_coefficient_mJ_per_K2_per_mol_of_atoms": 1.99, "density_g_per_cm3": 7.55, "volume_Å3_per_atom": 12.93, "magnetic_order": "ferrimagnetic", "kind_of_order_is_decided_in_this_method": true, "net_moment_μB_per_formula_unit": 17.04, "dimensions_of_bonding": 3, "is_polar": true, "nearest_neighbours_Å": {"Co–Co": 2.33, "Fe–Fe": 2.34, "V–V": 2.37, "Fe–Co": 2.4, "Y–Co": 2.99}, "neighbours": {"Y": "8 Co (2 at 2.99, 4 at 3.05 and 2 at 3.08 Å), 10 Fe (2 at 3.01, 4 at 3.17 and 4 at 3.25 Å) and 2 V at 3.03 Å", "V1": "1 V at 2.37 Å, 8 Co (2 at 2.57, 2 at 2.62 and 4 at 2.88 Å), 4 Fe at 2.59 Å and 1 Y at 3.03 Å", "V2": "1 V at 2.37 Å, 6 Fe at 2.61 Å, 6 Co (2 at 2.62 and 4 at 2.87 Å) and 1 Y at 3.03 Å", "Fe1": "4 Fe at 2.47 Å, 4 Co (2 at 2.60 and 2 at 2.67 Å), 2 V at 2.61 Å and 2 Y at 3.01 Å [distorted icosahedron]", "Fe2": "3 Fe (1 at 2.34, 1 at 2.36 and 1 at 2.47 Å), 5 Co at 2.40 to 2.61 Å, 2 V at 2.59 and 2.61 Å and 2 Y at 3.17 and 3.25 Å [icosahedron]", "Co1": "4 Fe at 2.41 Å, 2 V at 2.62 Å, 4 Co (2 at 2.63 and 2 at 2.73 Å) and 2 Y at 2.99 Å [distorted icosahedron]", "Co2": "5 Fe (2 at 2.40, 2 at 2.43 and 1 at 2.67 Å), 2 V at 2.57 and 2.62 Å, 3 Co (2 at 2.61 and 1 at 2.73 Å) and 2 Y at 3.05 Å [distorted icosahedron]", "Co3": "4 Co (1 at 2.33, 2 at 2.61 and 1 at 2.63 Å), 5 Fe (2 at 2.58, 1 at 2.60 and 2 at 2.61 Å), 4 V (2 at 2.87 and 2 at 2.88 Å) and 1 Y at 3.08 Å"}, "lowest_mixture_of_other_formulas": [{"formula": "FeCo", "space_group": "Pm-3m", "share_of_atoms": 0.681, "formation_energy_eV_per_atom": -0.219, "structure_is_from": "the Materials Project"}, {"formula": "V3Co", "space_group": "Pm-3n", "share_of_atoms": 0.176, "formation_energy_eV_per_atom": -0.16, "structure_is_from": "the Materials Project"}, {"formula": "Y", "share_of_atoms": 0.077}, {"formula": "VFe2", "space_group": "I4/mmm", "share_of_atoms": 0.066, "formation_energy_eV_per_atom": -0.127, "structure_is_by_analogy": true}], "energy_above_that_mixture_meV_per_atom": 150}, "notes_on_the_results": {"notes": ["The formation energy is relative to hcp Y (ferromagnetic in r²SCAN, unlike the real metal; the moments lower that metal by about 40 meV per Y atom), bcc V, ferromagnetic bcc Fe and ferromagnetic fcc Co (lower in r²SCAN than its usual form)."]}, "run_times": {"relaxation_and_ground_state": ["The learned potential PET-OMat, first guess at the structure, which DFT may not use (13 atoms): 8 s on 4 vCPUs (AMD EPYC).", "r²SCAN single point (13 atoms, 75 k-points, spin-polarised): 12 min on 4 vCPUs (Intel Xeon).", "r²SCAN single point, 2 runs (13 atoms, 320 k-points, spin-polarised, light settings): 71 s to 5.0 min each on 16 vCPUs.", "r²SCAN relaxation, 2 runs (13 atoms, 256 k-points, spin-polarised): 41 s (7 steps) and 73 s (8 steps) on 16 vCPUs.", "r²SCAN single point (13 atoms, 320 k-points, light settings): 48 s on 4 vCPUs (Intel Xeon).", "r²SCAN single point, 60 runs (spin-polarised): from 13 s to 1.9 min (both of those: 13 atoms, 320 k-points, light settings) on 16 vCPUs, summing to 43 min.", "r²SCAN single point with band energies (13 atoms, 540 k-points, bands at 228 k-points, spin-polarised): 1.8 min on 16 vCPUs (Intel Xeon).", "Together these used 15 vCPU-hours."]}}